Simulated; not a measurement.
{"formula": "Ca2Rh3IrSb4", "space_group": "P-4m2", "property": "magnetic moments under pressure", "method": {"name": "r²SCAN, from cells of slightly less and more volume with the shape and atoms relaxed, at 0 K", "program": "dft", "known_error": "In our tests of r²SCAN on three strongly magnetic metals, the net moment's fall with pressure was within 12% of the measured one in two of them, but three times too small in YFe₂, and in 29 crystals whose d ln m/d ln V was 1 or more, another meta-GGA found no magnetic order in half, and typically differed by a factor of two in the rest."}, "notes": ["The values leave out spin–orbit coupling."], "caution": "The crystal's structure or ground state is in some doubt; see the notes after the results.", "structure": {"cell": {"a": 4.433, "c": 10.78}, "sites": [["Ca", "2g", 0, 0.5, 0.2453], ["Rh", "1a", 0, 0, 0], ["Rh", "2g", 0, 0.5, 0.6282], ["Ir", "1b", 0.5, 0.5, 0], ["Sb", "1c", 0.5, 0.5, 0.5], ["Sb", "1d", 0, 0, 0.5], ["Sb", "2g", 0, 0.5, 0.8665]], "relaxed_in": "r²SCAN", "starting_structure": "a calculated one from the Alexandria database"}, "values": {"log_moment_slope_with_log_volume": null, "hydrostatic_bulk_modulus_GPa": null}, "ground_state": {"method": "r²SCAN", "program": "dft", "energy_above_hull_meV_per_atom": 66, "magnetic_order": "ferromagnetic", "kind_of_order_is_decided_in_this_method": false}, "notes_on_the_results": {"notes": ["Under pressure the cell's shape doesn't follow smoothly, so the numbers that follow may be far off, and don't count as results. With 2% less and more volume (steps of 0.02 in ln V), and the shape and atoms relaxed, in the same magnetic order, the pressure changes by +2.20 and −1.87 GPa, which is a bulk modulus of 102 GPa. Each 1% of volume changes a by 0.48% and c by 0.04%. The moments are too weak for a slope, at 0.027 μB per atom. From the squeezed cell to the stretched one, the integral of the spin density's size is 0.000, 0.027 and 0.052 μB per atom.", "The remaining notes are on the crystal's structure and ground state.", "The magnetic order is undecided, since the lowest states are too close to rank with confidence. DFT often gives a metal weak moments that the real one lacks, so this one's may not be real."]}, "run_times": {"this_property": ["r²SCAN relaxation in a fixed cell, 9 runs (10 atoms, 432 k-points, spin-polarised): from 22 s (3 steps) to 99 s (4 steps) on 16 vCPUs, summing to 7.7 min."]}}